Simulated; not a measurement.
{"formula": "Ba2AsBr", "space_group": "R-3m", "property": "band gap", "method": {"name": "HSE06, without phonons or spin–orbit coupling, but for the values that name the coupling", "program": "dft", "known_error": "In our tests on 150 semiconductors to which it gave 1 to 4 eV, HSE06 missed the measured gap by 0.3 eV on average, and was up to about 1 eV too narrow in ionic ones."}, "notes": ["Coordinates of k are in the reciprocal axes of the conventional cell."], "values": {"band_gap_eV": 1.78, "gap_type": "direct", "valence_top_at": "zone-boundary point k = (0, 0.5, 1)", "conduction_bottom_at": "zone-boundary point k = (0, 0.5, 1)", "least_direct_gap_eV": 1.78, "band_gap_with_spin_orbit_eV": 1.75}, "structure": {"cell": {"a": 4.759, "c": 23.277}, "sites": [["Ba", "6c", 0, 0, 0.2599], ["As", "3a", 0, 0, 0], ["Br", "3b", 0, 0, 0.5]], "relaxed_in": "r²SCAN+rVV10", "starting_structure": "a calculated one, made by putting other elements into a structure from the Materials Project or the Crystallography Open Database and relaxing it with the learned potential PET-OMat"}, "ground_state": {"method": "r²SCAN+rVV10", "program": "dft", "energy_above_hull_meV_per_atom": 0, "band_gap_eV": 1.34, "magnetic_order": "none"}, "notes_on_the_results": {"notes": ["The gap with spin–orbit coupling is HSE06's, less the 0.03 eV that the coupling takes from the gap in r²SCAN on this structure."]}, "run_times": {"this_property": ["HSE06 single point with band energies (4 atoms, 108 k-points, bands at 2 k-points): 12 s on 16 vCPUs (AMD EPYC).", "r²SCAN single point, 2 runs (4 atoms): 3 s (64 k-points) and 4 s (256 k-points) on 4 vCPUs (AMD EPYC).", "r²SCAN single point with band energies, 2 runs (4 atoms, 64 k-points): 4 s (bands at 48 k-points) and 4 s (bands at 7 k-points) on 4 vCPUs (AMD EPYC).", "r²SCAN+SOC single point with band energies (4 atoms, 64 k-points, with a search for the band edges over many further k-points): 6 s on 16 vCPUs (AMD EPYC).", "Together these used 5.8 vCPU-minutes.", "Of these, the runs added for a study of the band edges with spin–orbit coupling (methods run: r²SCAN, r²SCAN+SOC) used 2.6 vCPU-minutes.", "A calculation may also rest on runs that weren't added for it."]}}